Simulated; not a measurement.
{"formula": "TlSrSeCl", "space_group": "R3m", "property": "refractive index and optical absorption", "method": {"name": "r²SCAN+rVV10 by independent particles, moved to HSE06's gap, without excitons, local fields, phonons or spin–orbit coupling", "program": "dft", "known_error": "In our tests on 54 crystals with direct gaps over 1.2 eV, it missed the refractive index measured below the gap by 3% on average, while Abbe numbers were about a quarter too high, and absorption near the edge was often only half the measured."}, "notes": ["Local fields would lower the index and the absorption most for light polarised perpendicular to its layers. In our tests on four layered semiconductors, that index less the one within the layers was 0.2 to 0.6 too high, so a large birefringence may be half the real one, and a small one many times too small or of the wrong sign. If p, d or f levels of Tl form a band edge, spin–orbit coupling mixes them, which can shrink the spread between polarisations.", "The onsets share the error of HSE06's gap. In our tests on ten halides of Tl or Pb, HSE06 without spin–orbit coupling missed the measured gap by 0.3 eV on average, either way.", "In our tests on five halides of Tl or Pb, HSE06's gap with the coupling was 0.4 to 1.0 eV narrower than the measured one.", "Coordinates of k are in the reciprocal axes of the conventional cell.", "The remaining notes are on the crystal's structure and ground state.", "Without spin–orbit coupling, the gap in r²SCAN+rVV10 of a halide of Tl or Pb is typically about 10% too narrow.", "With spin–orbit coupling a gap in r²SCAN+rVV10 is usually too narrow, so it needn't be nearer the real one than the gap without."], "caution": "Some of these results are doubtful; see the notes after them.", "values": {"refractive_index_at_long_wavelengths": 2.2, "electronic_permittivity": 4.84, "refractive_index_at_589_nm": 2.33, "refractive_index_at_589_nm_by_polarisation": {"across c": 2.33, "along c": 2.31}, "birefringence_at_long_wavelengths": 0.009, "birefringence_at_589_nm": 0.017, "abbe_number": 12, "onset_of_direct_absorption_at_1_per_μm_eV": 3.36, "onset_above_band_gap_eV": 0.2, "onset_of_direct_absorption_at_10_per_μm_eV": 3.93, "direct_absorption_at_589_nm_per_μm": 0, "efficiency_of_an_ideal_solar_cell_0.5_μm_thick_by_direct_absorption_percent": 2.0}, "structure": {"cell": {"a": 4.361, "c": 23.339}, "sites": [["Tl", "3a", 0, 0, 0], ["Sr", "3a", 0, 0, 0.1821], ["Se", "3a", 0, 0, 0.5895], ["Cl", "3a", 0, 0, 0.7833]], "relaxed_in": "r²SCAN+rVV10", "starting_structure": "a calculated one from the Alexandria database"}, "ground_state": {"method": "r²SCAN+rVV10", "program": "dft", "energy_above_hull_meV_per_atom": 47, "magnetic_order": "none"}, "notes_on_the_results": {"notes": ["Every transition is moved up by 0.34 eV, which makes the least direct gap 3.17 eV, as in HSE06. That is also its band gap.", "The transition across r²SCAN+rVV10's least direct gap, at the zone-boundary point k = (0, 0, 1.5), is allowed: its Kane energy 2|p|²/m is 1.83 eV, as a mean over polarisations (0.00 across c and 5.5 along c).", "Some polarisation reaches 1 per μm at 3.19 eV, and at 3.64 eV all of them do, a spread of 0.44 eV. By axis, it is first reached at 3.64 eV across c and 3.19 eV along c.", "Up to 10 eV, the mean ε₂, smoothed by 0.1 eV, has peaks of 10 at 5.0 eV, 9.5 at 6.0 eV and 3.9 at 8.4 eV.", "Sunlight (AM1.5G) offers 1.2 mA/cm² above the band gap of 3.17 eV, of which a film 500 nm thick on a mirror, with no reflection at its front, absorbs 0.8. With only the radiative loss of a perfect absorber with that gap, a film's efficiency would be 2.0%.", "Spin–orbit coupling, which is left out, narrows the least direct gap by 0.16 eV, and may move the onsets by as much."]}, "run_times": {"this_property": ["HSE06 single point with band energies (4 atoms, 81 k-points, bands at 3 k-points): 12 s on 16 vCPUs (Intel Xeon).", "r²SCAN+rVV10 single point with independent-particle optics (4 atoms, 196 k-points, 51 bands, k·p interpolation between the k-points): 23 s on 4 vCPUs (Intel Xeon).", "r²SCAN+rVV10 single point with independent-particle optics (4 atoms, 196 k-points, 1 k-point for the optics, 15 empty bands): 16 s on 4 vCPUs (Intel Xeon).", "Together these used 5.8 vCPU-minutes."]}}